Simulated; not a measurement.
{"property": "capture of carriers at a defect's level", "host": "α-Al₂O₃", "formula": "Al2O3", "space_group": "R-3c", "defect": "Cl on a site of O next to Hf on a site of Al", "symbol": "Cl_O–Hf_Al", "level": "(-1/-2)", "method": "Every value is calculated by DFT, and not measured, in our plane-wave PAW DFT code. Each is under its method's name: the screened hybrid HSE06; DD-r²SCAN, which is r²SCAN with a share of 1/ε∞ = 0.322 of unscreened exact exchange; the middle-range hybrid HISS; or plain r²SCAN, whose gap is too narrow. The cell has 190 sites, on r²SCAN's lattice, with one mean-value k-point and smooth cutoffs centred on 510 eV (HSE06 and HISS) and 540 eV (DD-r²SCAN and r²SCAN). Each charge's start came from a search of many sites, shapes and spins in r²SCAN and HSE06, on an earlier build. HSE06 relaxed those starts. To find two states that a downhill path joins, one charge's structure is then given the other charge and relaxed. Each method relaxed both states at those spins, and followed each along the line through the minima, with closed shells kept unpolarised. Lower electronic states were searched for at both minima's structures, and not at the other points. The points take a looser SCF tolerance than the default, which moved a test's energy by under 0.2 meV. Where the carrier leaves its orbital on the defect, the difference of the two curves is extended as a straight line. Levels have Kumagai and Oba's correction (Phys. Rev. B 89, 195205), and count from that method's own band edges. The ions beyond the cell are added, as a second vibration that a point charge displaces, to the relaxation energies, Huang–Rhys factors, light, barriers and cross-sections. Cross-sections follow Alkauskas, Yan and Van de Walle (Phys. Rev. B 90, 075202), on each method's anharmonic curves. All take HSE06's electron–phonon coupling with the bands within 26 meV of the edge, uncorrected for the cell's charge, and a point charge's Sommerfeld factor at HSE06's harmonic mean mass. That analysis is by our own code. There is no spin–orbit coupling, dispersion term, vibrational entropy or narrowing of the gap by vibrations.", "lab_check": {"result": "This kind missed most of the marks that were set before it was compared with measurements. Only its levels passed. The figures are HSE06's, mostly for Si, Ge and GaN, and no gate oxide or silicon nitride was checked.", "levels": "Passed in HSE06 and DD-r²SCAN, and missed in the other two. 55 of 57 were found, and missed by 0.13 eV on average (10% of the gap), and by up to 0.67. DD-r²SCAN's missed by 0.13, HISS's by 0.18 and r²SCAN's by 0.28. Differences within a host missed by 0.14 eV, which is 90% of their mean size, though those over 0.2 eV had the right sign in 93% of pairs. The only three in oxides (Ga₂O₃ and ZnO) were all about 0.4 eV too shallow (34 to 71% of their depth). HSE06's gaps of GaN and AlN are 8% too narrow, and the other hybrids' 5 to 16% too wide. Oxides' gaps may be further off.", "relaxation_energies": "Missed. 20 were too large by 0.17 eV on average (53% of the measured mean), as an offset and not a factor, and the other hybrids' were larger still. In GaN about 0.07 eV of that comes from how the measured ones are defined. Changes within a host were good to 28%, and those over 0.1 eV had the right sign in 96% of pairs. Ten phonon energies were 37% too low, largely as they leave out the ions beyond the cell.", "light": "Missed. All 16 energies were too low, by 0.45 eV on average (17%; DD-r²SCAN's missed by 12% and HISS's by 11%) and by up to 1.3 in ZnO, though changes over 0.2 eV within a host all had the right sign. Ten widths in GaN were within 11% on average, but their order was unreliable.", "cross_sections": "Missed badly. 30 of 44 got a value. The 16 that release under three times their relaxation energy were off by a median factor of 10, and by up to 10⁵. The other 14 were off by a median factor of about 6,000, and by up to 10¹⁰ or more, nearly all too low, as were all 7 at attractive centres.", "barriers": "Missed. The cross-sections' own had a value for only 11, which missed by 0.02 eV on average, or as much as their size. Of the 16 classical barriers on the curves, 8 were under 0.1 eV, and the rest were 0.12 to 2.3 eV. So a high barrier or a small cross-section here doesn't show that the real capture is slow."}, "known_error": "A random sample, of 69 levels of 25 defects, was repeated in HSE06 in a cell about twice as large, at one k-point. In gaps over 2 eV the levels moved by 0.3% of the gap on average, the relaxation energies by 1.5% of their mean and the barriers by 5% of theirs. In narrower gaps those were 1.3%, 7% and 27%, the last mostly in a few cases. Cross-sections typically moved under twofold, but at worst by over 10⁵ (in Ge). By the later, fuller set of those repeats, about one in nine distances between the minima, and one in seven Huang–Rhys factors, moved by 10% or more. Searching 26 crossings in all coordinates changed their barriers by about 20% of their mean, and lowered 5 by over 0.1 eV. In a small cell, VASP's HSE06 repeated 172 sums of the two relaxation energies to 0.3% of their mean in the wider gaps, and to 0.5% in the narrower. In one more it ended in another electronic state, and was 55% higher. A barrier that rests on an extended curve is rough. Searching 61 defects again, with three times the random moves, found a lower state at 7 of their 183 stable charges (4%).", "definitions": "Q is the mass-weighted distance along the straight line from the higher charge's minimum (x = 0) to the lower's (x = 1). A charge's relaxation energy is its energy at the other's structure above its own minimum. Its phonon energy is from the cell's curvature along Q about that minimum, and its Huang–Rhys factor counts the phonons in its relaxation. A barrier on the curves is the least classical energy at which the two states meet, with the carrier at its band's edge. Tunnelling or a crossing off the line can make a real activation energy far lower, and a repulsive centre's field adds to it. Marcus's is (released − λ)²/4λ, for the mean relaxation energy λ, where the two are within twofold. A capture is inverted if it releases more than the final charge's relaxation energy. Light's energies are vertical ones, between the level and that band's edge. They're given where they lie in the gap and both charges keep the carrier on the defect, and don't show that it glows. A width is at half height, for a Gaussian. It takes one vibration along the line for all those in the cell, and so is narrower than they would give wherever soft and stiff ones both take part. A cross-section is for direct capture by many phonons alone, into one final structure, and is the coefficient over √(3kT/m), with the density-of-states mass. It leaves out capture through excited or hydrogen-like states, other vibrations, Auger capture and light, so a real one can be far larger. The carrier is taken to be in its band, though many oxides trap holes by themselves. A host's atom between the sites, with an empty site beside it, has sometimes just swung aside by about 1 Å, with its bonds whole. A small v is a vacancy.", "notes_with_values_in_HSE06_unless_they_name_another_method": ["Some of these results are doubtful; see the notes after them."], "band_gap_eV": {"HSE06": 8.11, "DD-r²SCAN": 10.15, "HISS": 9.45, "r²SCAN": 7.15}, "level_above_valence_band_eV": {"HSE06": 6.68, "DD-r²SCAN": 7.87, "HISS": 7.41, "r²SCAN": 5.98}, "distance_between_the_minima_u½Å": {"HSE06": 2.14, "DD-r²SCAN": 2.23, "HISS": 2.26, "r²SCAN": 2.1}, "longest_move_of_an_atom_Å": {"HSE06": 0.2, "DD-r²SCAN": 0.21, "HISS": 0.21, "r²SCAN": 0.2}, "part_of_each_relaxation_energy_from_ions_beyond_the_cell_eV": 0.39, "states": [{"charge": -1, "net_spin_μB": 1, "structure_in_HSE06": "One Al lies between the sites, with 3 O at 1.76 to 1.94 Å and 1 Cl at 2.19 Å. One O lies between the sites, with 3 Al at 1.81 to 2.09 Å, 1 Hf at 1.98 Å and 3 O at 2.16 to 2.35 Å. One Cl lies 0.51 Å from a 4-fold site of O, with 3 Al at 2.19 to 2.25 Å, 1 Hf at 2.48 Å and 7 O at 2.48 to 2.81 Å. One Hf lies on a 6-fold site of Al, with 5 O at 1.98 to 2.27 Å and 1 Cl at 2.48 Å. A 6-fold site of Al is empty, 1.59 Å from the Al, 4.45 Å from the O and 1.69 Å from the Cl. A 4-fold site of O is empty, 2.21 Å from the Al, 1.12 Å from the O and 3.20 Å from the Cl. The two empty sites are 3.43 Å apart.", "relaxation_energy_eV": {"HSE06": 1.23, "DD-r²SCAN": 1.29, "HISS": 1.3, "r²SCAN": 1.21}, "phonon_energy_meV": {"HSE06": 38, "DD-r²SCAN": 37, "HISS": 37, "r²SCAN": 38}, "Huang_Rhys_factor": {"HSE06": 26.0, "DD-r²SCAN": 27.0, "HISS": 28.0, "r²SCAN": 25.0}}, {"charge": -2, "net_spin_μB": 0, "structure_in_HSE06": "One Al lies between the sites, with 3 O at 1.78 to 1.96 Å and 1 Cl at 2.22 Å. One O lies between the sites, with 3 Al at 1.82 to 1.93 Å, 1 Hf at 1.97 Å and 3 O at 2.11 to 2.37 Å. One Cl lies 0.46 Å from a 4-fold site of O, with 3 Al at 2.22 to 2.26 Å, 1 Hf at 2.45 Å and 7 O at 2.50 to 2.85 Å. One Hf lies 0.31 Å from a 6-fold site of Al, with 5 O at 1.97 to 2.31 Å and 1 Cl at 2.45 Å. A 6-fold site of Al is empty, 1.73 Å from the Al, 4.58 Å from the O and 1.66 Å from the Cl. A 4-fold site of O is empty, 2.12 Å from the Al, 1.25 Å from the O and 3.13 Å from the Cl. The two empty sites are 3.43 Å apart.", "relaxation_energy_eV": {"HSE06": 1.33, "DD-r²SCAN": 1.41, "HISS": 1.43, "r²SCAN": 1.29}, "phonon_energy_meV": {"HSE06": 44, "DD-r²SCAN": 44, "HISS": 44, "r²SCAN": 44}, "Huang_Rhys_factor": {"HSE06": 25.0, "DD-r²SCAN": 27.0, "HISS": 27.0, "r²SCAN": 24.0}}], "electron_capture": {"reaction": "Cl_O–Hf_Al(-1) + e⁻ → Cl_O–Hf_Al(-2)", "centre": "repulsive", "energy_released_eV": {"HSE06": 1.44, "DD-r²SCAN": 2.28, "HISS": 2.04, "r²SCAN": 1.17}, "barrier_on_the_curves_eV": {"HSE06": 0.0, "HISS": 0.06, "r²SCAN": 0.0}, "Marcus's_barrier_eV": {"HSE06": 0.0, "DD-r²SCAN": 0.16, "HISS": 0.08, "r²SCAN": 0.0}, "emitted_light_eV": {"HSE06": 0.11, "DD-r²SCAN": 0.87, "HISS": 0.61}, "its_width_at_0_K_eV": {"DD-r²SCAN": 0.68}, "absorbed_light_that_frees_the_carrier_eV": {"HSE06": 2.67, "DD-r²SCAN": 3.57, "HISS": 3.34, "r²SCAN": 2.38}, "direct_multiphonon_cross_section_at_300_K_cm²": {"HSE06": 2.7e-17, "DD-r²SCAN": 1.7e-18, "HISS": 7.7e-18, "r²SCAN": 2.4e-17}, "its_range_among_the_hybrids_in_decades": 1.2, "in_HSE06": {"coupling_eV_per_u½Å": 0.023, "coupling_taken_at": "Cl_O–Hf_Al(-2)", "Sommerfeld_factor_at_300_K": 0.011, "coefficient_at_300_K_cm³_per_s": 5.1e-10, "cross_section_cm²": {"150 K": 7.8e-18, "450 K": 4.4e-17}, "its_activation_energy_near_300_K_eV": 0.04}}, "hole_capture": {"reaction": "Cl_O–Hf_Al(-2) + h⁺ → Cl_O–Hf_Al(-1)", "centre": "attractive", "energy_released_eV": {"HSE06": 6.68, "DD-r²SCAN": 7.87, "HISS": 7.41, "r²SCAN": 5.98}, "barrier_on_the_curves_eV": {"HSE06": "over 2.5", "DD-r²SCAN": "over 2.5", "HISS": "over 2.5", "r²SCAN": "over 2.5"}, "Marcus's_barrier_eV": {"HSE06": "over 2.5", "DD-r²SCAN": "over 2.5", "HISS": "over 2.5", "r²SCAN": "over 2.5"}, "emitted_light_eV": {"HSE06": 5.45, "DD-r²SCAN": 6.58, "HISS": 6.11, "r²SCAN": 4.77}, "its_width_at_0_K_eV": {"HSE06": 0.64, "DD-r²SCAN": 0.65, "HISS": 0.65, "r²SCAN": 0.64}, "absorbed_light_that_frees_the_carrier_eV": {"HSE06": 8.0, "DD-r²SCAN": 9.28, "HISS": 8.84}, "doubts_on_the_cross_section": "In HSE06 the capture releases over three times its relaxation energy, where one vibration gives far too little, and other routes usually take over. An attractive centre often captures much faster through its hydrogen-like states.", "direct_multiphonon_cross_section_at_300_K_cm²": {"HSE06": "under 1e-24", "DD-r²SCAN": "under 1e-24", "HISS": "under 1e-24", "r²SCAN": "under 1e-24"}, "in_HSE06": {"coupling_eV_per_u½Å": 0.012, "coupling_taken_at": "Cl_O–Hf_Al(-1)", "Sommerfeld_factor_at_300_K": 31.0}}, "agreement_between_methods": {"the_level_lies": {"in the gap's upper half": "HSE06, DD-r²SCAN, HISS and r²SCAN"}, "the_lower_barrier_on_the_curves_is": {"the electron's": "HSE06, DD-r²SCAN, HISS and r²SCAN"}, "the_electron's_capture_is": {"inverted": "HSE06, DD-r²SCAN and HISS", "not inverted": "r²SCAN"}, "the_hole's_capture_is": {"inverted": "HSE06, DD-r²SCAN, HISS and r²SCAN"}, "range_of_λ_among_the_hybrids_as_percent_of_its_mean": 6}, "atoms_in_HSE06": {"orbital_that_takes_the_carrier": "By Löwdin's projections at x = 0.5 and one k-point, which can make like atoms differ, it has 43% on Hf1 (mostly d), 12% on Al4 (mostly p), 9% on Al1 (mostly p), 8% on Al3 (mostly p) and 5% on O9 (mostly p), and 1% on the half of the atoms that is furthest from the defect.", "bonds_and_near_distances_that_change_most_Å_from_-1_to_-2": ["Al3–O4 2.115 → 2.386", "O1–Al5 2.087 → 1.931", "Al6–O4 1.998 → 1.905", "O4–Al7 2.083 → 1.996", "Al3–O9 1.992 → 2.078", "Al4–O8 2.034 → 2.111"], "columns": "atom | place at x = 0, in Å from the defect's middle | move to x = 1, in Å | moments at x = 0 and 1, in μB", "nearest_atoms": ["Cl1 | 0.46 1.07 1.43 | -0.01 -0.05 -0.04 | 0.03 0.00", "Hf1 | -1.20 0.73 -0.37 | 0.01 -0.05 -0.03 | 0.39 0.00", "Al1 | 1.09 -0.71 0.31 | -0.01 -0.02 -0.13 | 0.08 0.00", "O1 | -0.83 -0.11 -2.13 | -0.09 0.06 -0.09 | 0.06 0.00", "O2 | 0.35 -2.11 1.09 | 0.04 -0.01 -0.02 | 0.00 0.00", "O3 | 2.76 -0.35 0.92 | -0.01 0.00 -0.03 | 0.00 0.00", "Al2 | -1.35 -1.80 -2.54 | -0.01 0.00 0.04 | 0.01 0.00", "Al3 | 0.99 -0.29 -2.15 | -0.07 0.12 0.02 | 0.07 0.00", "O4 | 1.95 -1.81 -1.03 | 0.09 -0.14 0.03 | 0.02 0.00", "Al4 | -1.32 -1.86 0.30 | 0.02 0.03 0.03 | 0.10 0.00", "Al5 | -1.28 0.82 -3.94 | -0.03 -0.02 0.04 | 0.00 0.00", "O5 | -3.11 1.02 -1.17 | -0.02 0.00 0.00 | 0.01 0.00", "O6 | 1.83 -1.76 3.33 | 0.00 0.00 0.01 | 0.00 0.00", "O7 | -0.21 2.44 -1.18 | 0.02 0.01 -0.01 | 0.02 0.00", "O8 | -2.76 -1.76 -1.13 | -0.04 -0.01 -0.03 | 0.02 0.00", "O9 | 1.94 1.18 -1.21 | 0.10 0.17 -0.05 | 0.07 0.00", "Al6 | 3.53 -1.88 0.19 | -0.01 -0.03 0.01 | 0.00 0.00", "Al7 | 3.46 -1.80 -2.47 | -0.04 0.00 0.03 | 0.00 0.00"]}, "curves_in_HSE06": {"columns": "x | Q in u½Å | the cell's energy in eV above its own minimum, of Cl_O–Hf_Al(-1) | of Cl_O–Hf_Al(-2). Brackets mark a point that the curve leaves out, as one charge's electrons are changing their state there or before it, and a dash one that wasn't obtained.", "points": ["-1.76 | -3.76 | 2.649 | –", "-1.33 | -2.85 | 1.429 | (3.983)", "-0.88 | -1.89 | 0.605 | (2.885)", "-0.42 | -0.90 | 0.136 | 1.770", "0.00 | 0.00 | 0.000 | 0.931", "0.25 | 0.54 | 0.050 | 0.540", "0.50 | 1.07 | 0.202 | 0.247", "0.75 | 1.61 | 0.462 | 0.063", "1.00 | 2.14 | 0.837 | 0.000", "1.37 | 2.94 | 1.621 | 0.150", "1.74 | 3.73 | 2.679 | 0.611", "2.11 | 4.53 | 4.042 | 1.409", "2.50 | 5.35 | 5.788 | 2.609"]}, "host_crystal": {"primitive_cell_Å": ["-4.7596 0.0000 0.0000", "2.3798 -4.1219 0.0000", "-2.3798 1.3740 4.3321"], "supercell_matrix": [[-2, -3, -1], [0, 2, -1], [3, 0, -1]], "nearest_image_Å": 12.7, "means_over_directions_in_r²SCAN": {"optical_permittivity": 3.1, "static_permittivity": 10.1, "mean_longitudinal_optical_phonon_meV": 108}, "masses_of_one_band_and_valley_in_HSE06": {"electron": {"density_of_states": 0.38, "harmonic_mean": 0.38}, "hole": {"density_of_states": 2.1, "harmonic_mean": 0.9}}}, "notes_on_the_results": {"notes_with_values_in_HSE06_unless_they_name_another_method": ["This Cl_O–Hf_Al(-1) lies 0.90 eV above the lowest that was found at that charge, which is no longer the defect as it's named. The level between the two charges' lowest states is at 7.57 eV from the valence band's edge.", "Cl_O–Hf_Al(-1) is never the lowest charge if another defect of the same atoms counts at 0 (a negative U), by at least 0.03 eV: 0 and -2 are equal at 7.60 eV from the valence band's edge."]}, "run_times": ["HSE06 relaxation and search for lower electronic states in our DFT code, 4 runs (190 atoms): 22 to 32 s each on one H100.", "HSE06 in our DFT code: both charges' relaxations, the points of both curves, and the searches for lower electronic states (190 atoms): 226 s on one H100.", "HSE06 relaxation of the perfect supercell, and band edges in the primitive cell, in our DFT code (190 atoms): 22 s on one H200.", "HSE06 electron–phonon couplings with the band edges in our DFT code (190 atoms): 124 s on one H100.", "DD-r²SCAN in our DFT code: both charges' relaxations, the points of both curves, and the searches for lower electronic states (190 atoms): 290 s on one H100.", "DD-r²SCAN relaxation of the perfect supercell, and band edges in the primitive cell, in our DFT code (190 atoms): 14 s on one H200.", "HISS in our DFT code: both charges' relaxations, the points of both curves, and the searches for lower electronic states (190 atoms): 253 s on one H100.", "HISS relaxation of the perfect supercell, and band edges in the primitive cell, in our DFT code (190 atoms): 28 s on one H200.", "r²SCAN in our DFT code: both charges' relaxations, the points of both curves, and the searches for lower electronic states (190 atoms): 1,726 s on 32 vCPUs (Intel Xeon Platinum 8259CL).", "r²SCAN relaxation of the perfect supercell, and band edges in the primitive cell, in our DFT code (190 atoms): 12 s on 32 vCPUs (AMD EPYC)."]}